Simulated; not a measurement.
{"formula": "BaCa2Au2", "space_group": "Cmc2_1", "property": "Mössbauer parameters", "of": {"nucleus": "197Au"}, "method": {"name": "r²SCAN", "program": "dft", "known_error": "Those of linear gold(I) were 11 to 38% too small, and those of square-planar gold(III) up to 1.9 mm/s off, most of all where the measured one is near zero."}, "notes": ["Spin–orbit coupling is left out, which can move the gradients at and beside Au. In our tests it moved some heavy elements' by next to nothing, and Bi's in Bi₂Se₃ by over half.", "Where the asymmetry is near 1, the signs and Vzz's axis say little.", "The line was fitted to shifts from −1.47 to +2.45 mm/s, so one outside that range may be further off."], "values": {"sites": {"Au1": {"isomer_shift_mm_per_s": null, "quadrupole_splitting_mm_per_s": -0.95, "Vzz_1e21_V_per_m2": -7.84, "asymmetry": 0.94, "Vzz_axis": "towards a neighbouring Ca"}, "Au2": {"isomer_shift_mm_per_s": null, "quadrupole_splitting_mm_per_s": -0.89, "Vzz_1e21_V_per_m2": -8.32, "asymmetry": 0.22, "Vzz_axis": "at 82° to its shortest bond (to Ca)"}}}, "structure": {"cell": {"a": 4.383, "b": 14.89, "c": 9.703}, "sites": [["Ba", "4a", 0, 0.0996, 0], ["Ca", "4a", 0, 0.1803, 0.369], ["Ca", "4a", 0, 0.3895, 0.1474], ["Au", "4a", 0, 0.2494, 0.6715], ["Au", "4a", 0, 0.4549, 0.8442]], "relaxed_in": "r²SCAN", "starting_structure": "a calculated one from the Alexandria database"}, "ground_state": {"method": "r²SCAN", "program": "dft", "energy_above_hull_meV_per_atom": 49, "magnetic_order": "none"}, "notes_on_the_results": {"notes": ["The parameters are for atoms at rest. Velocities are for the γ ray of 77.3 keV. The splitting has the sign of eQVzz, for the ground level's tabulated quadrupole moment Q of +547 mb (Stone, IAEA, INDC(NDS)-0833, 2021). A site's number counts its element's sites in the structure's order.", "At Au1 the isomer shift comes out as +7.12 mm/s.", "At Au2 the isomer shift comes out as +7.47 mm/s.", "By Löwdin's projections in the DFT code, Au1's d orbitals hold 9.70 electrons, and dxy + dx²−y² − (dxz + dyz)/2 − dz² is 0.00, with z along the axis of Vzz; Au2's d orbitals hold 9.70 electrons, and dxy + dx²−y² − (dxz + dyz)/2 − dz² is −0.01, with z along the axis of Vzz. These counts move charge from anions to cations, so they compare only between sites with like neighbours, and to about 0.03 electron. A positive imbalance makes Vzz more positive, but uneven p orbitals, which aren't counted, often outweigh it.", "The isomer shift is against a source in Pt, from the density at the nucleus by a straight line that is fitted to the measured shifts of 12 sites. It misses those by nearly a fifth of their range, so the shift isn't given as a value."]}, "run_times": {"this_property": ["r²SCAN single point with electric field gradients (10 atoms, 1,500 k-points): 1.9 min on 16 vCPUs (Intel Xeon).", "r²SCAN single point with electric field gradients on a coarser k-mesh as a check (10 atoms, 600 k-points): 2.6 min on 4 vCPUs (Intel Xeon).", "r²SCAN single point (10 atoms, 288 k-points): 71 s on 4 vCPUs (AMD EPYC).", "Together these used 45 vCPU-minutes."]}}